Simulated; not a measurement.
{"formula": "Gd(NO3)3", "space_group": "P2_1/c", "property": "Bader charges", "method": {"name": "r²SCAN+rVV10, with Bader's analysis of the density", "program": "our DFT code", "known_error": "In our tests on over 100 crystals, our DFT code's and VASP's mean charges of an element differed by 0.01 e in the median, and by about 0.3 e at most, in perchlorates, where our DFT code's match a calculation with all the electrons."}, "notes": ["Sites are numbered by element in the order of the structure's list, and are given only where an element's atoms differ by 0.05 e or more.", "A Bader charge is not an oxidation state: in a salt it's usually smaller, and in an alloy it also counts how the atoms share the space.", "Our own script averages the atoms' charges, and gives any maximum of the density on a bond between two like atoms of a non-metal or metalloid to those atoms.", "The remaining notes are on the crystal's structure and ground state.", "The gap in r²SCAN+rVV10 is typically 20 to 30% too narrow, by our tests.", "r²SCAN+rVV10 can choose the wrong magnetic order, or give one to a crystal that really has none."], "caution": "The crystal's structure or ground state is in some doubt; see the notes after the results.", "structure": {"cell": {"a": 10.909, "b": 6.173, "c": 9.68, "beta": 93.24}, "sites": [["Gd", "4e", 0.2385, 0.1763, 0.2107], ["N", "4e", 0.006, 0.1132, 0.6698], ["N", "4e", 0.2908, 0.7265, 0.1941], ["N", "4e", 0.3853, 0.2139, 0.9687], ["O", "4e", 0.0458, 0.236, 0.5796], ["O", "4e", 0.0758, 0.0716, 0.7749], ["O", "4e", 0.0988, 0.5367, 0.8442], ["O", "4e", 0.2231, 0.6827, 0.6019], ["O", "4e", 0.2666, 0.2272, 0.9564], ["O", "4e", 0.3159, 0.5309, 0.1862], ["O", "4e", 0.3341, 0.6621, 0.793], ["O", "4e", 0.4311, 0.1544, 0.0824], ["O", "4e", 0.4435, 0.238, 0.3686]], "relaxed_in": "r²SCAN+rVV10", "starting_structure": "a calculated one from the Materials Project"}, "values": {"mean_charges_e": {"Gd": 2.28, "N": 0.9, "O": -0.55}, "charges_of_unlike_sites_e": {"O1": -0.54, "O2": -0.56, "O3": -0.57, "O4": -0.54, "O5": -0.65, "O6": -0.6, "O7": -0.53, "O8": -0.51, "O9": -0.48}, "mean_basin_volumes_Å3": {"Gd": 13.8, "N": 5.7, "O": 14.5}}, "ground_state": {"method": "r²SCAN+rVV10", "program": "our DFT code", "energy_above_hull_meV_per_atom": 0, "magnetic_order": "antiferromagnetic", "kind_of_order_is_decided_in_this_method": false}, "notes_on_the_results": {"notes": ["The remaining notes are on the crystal's structure and ground state.", "The magnetic order is undecided, since the lowest states are too close to rank with confidence.", "The gap depends on the order: in r²SCAN+rVV10 and on the same k-points, another state, with a net moment of 3.5 μB per formula unit, has a gap that is 0.05 eV narrower."]}, "run_times": {"this_property": ["Our DFT code, r²SCAN+rVV10 single point with Bader charges (52 atoms, 60 k-points, spin-polarised): 2.6 min on 16 vCPUs (AMD EPYC)."]}}